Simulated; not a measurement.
{"formula": "CaTa2O6", "space_group": "P4_2/mnm", "property": "relaxed structure and formation energy", "method": {"name": "r²SCAN", "program": "dft", "known_error": "On oxides and halides in our tests, it missed measured formation enthalpies by 0.07 eV per atom and volumes by 1% on average. Its competing phases and elements may have used any of our builds. Put on one zero, their energies agreed within 0.13 meV per atom in nine of ten, but about one magnetic run in fifty ended in another state."}, "notes": ["A learned potential took the relaxation's first steps, and DFT finished it. No distortion of lower symmetry was looked for, except any that an order of spins or orbitals brings, so the crystal may be unstable against one.", "The values with spin–orbit coupling rest on a further run, with no atom moved. All the others leave it out.", "The hull is built from a list of measured and predicted phases of these elements, in the same method. Most of those were relaxed by a learned potential and then loosely by DFT, which in a few left the potential's cell as it was.", "In our tests the cohesive energies of 22 transition metals missed by 0.4 eV per atom on average, and a compound carries its elements' errors in proportion.", "A label such as O1 counts that element's sites, in the structure's order.", "The formation energy is relative to fcc Ca, bcc Ta and O₂ molecules.", "In a wide-gap oxide of Ti, V, Nb, Ta, Mo or W, the gap in r²SCAN is typically 0 to 15% below the measured edge of absorption, by our tests."], "values": {"formation_energy_eV_per_atom": -3.216, "energy_above_hull_meV_per_atom": 75, "cohesive_energy_eV_per_atom": 7.11, "band_gap_eV": 3.14, "gap_is_direct": true, "least_direct_gap_eV": 3.14, "density_g_per_cm3": 7.31, "volume_Å3_per_atom": 12.57, "magnetic_order": "none", "formation_energy_with_spin_orbit_eV_per_atom": -3.212, "band_gap_with_spin_orbit_eV": 3.14, "least_direct_gap_with_spin_orbit_eV": 3.14, "dimensions_of_bonding": 3, "is_polar": false, "nearest_neighbours_Å": {"Ta–O": 1.99, "Ca–O": 2.23}, "neighbours": {"Ca": "6 O (2 at 2.23 and 4 at 2.34 Å) [CaO₆ octahedron, angles 77 to 103°]", "Ta": "6 O (4 at 1.99 and 2 at 2.00 Å) [TaO₆ octahedron, angles 74 to 96°]", "O1": "2 Ta at 2.00 Å (106° apart) and 1 Ca at 2.23 Å", "O2": "2 Ta at 1.99 Å (144° apart) and 1 Ca at 2.34 Å"}, "shortest_distances_of_other_pairs_Å": {"Ca–Ta": 3.18, "Ta–Ta": 3.2}, "lowest_mixture_of_other_formulas": [{"formula": "CaTa4O11", "space_group": "P6_322", "share_of_atoms": 0.593, "formation_energy_eV_per_atom": -3.216, "structure_is_from": "the Materials Project"}, {"formula": "Ca2Ta2O7", "space_group": "P2_1", "share_of_atoms": 0.407, "formation_energy_eV_per_atom": -3.328, "structure_is_by_analogy": true}], "energy_above_that_mixture_meV_per_atom": 46}, "measured": ["Measured on CaTa2O6 (phase not stated): band gap 4.0 eV.", "Measured on CaTa2O6 (Pnma): volume 12.41 Å³/atom (diffraction)."], "structure": {"cell": {"a": 4.864, "c": 9.561}, "sites": [["Ca", "2a", 0, 0, 0], ["Ta", "4e", 0, 0, 0.3327], ["O", "4f", 0.3246, 0.3246, 0], ["O", "8j", 0.2874, 0.2874, 0.3084]], "relaxed_in": "r²SCAN", "before_relaxation": {"source": "a guess, made by putting other elements into another crystal's structure, and relaxing or resizing it with learned potentials", "space_group": "P4_2/mnm", "cell": {"a": 4.87, "c": 9.521}, "sites": [["Ca", "2a", 0, 0, 0], ["Ta", "4e", 0, 0, 0.332], ["O", "4f", 0.325, 0.325, 0], ["O", "8j", 0.2883, 0.2883, 0.3087]]}}, "notes_on_the_results": {"notes": ["Through its 6 O, Ca shares edges with 2 Ta, and corners with 8 Ta. Through its 6 O, Ta shares edges with 1 Ca and 1 Ta, and corners with 4 Ca and 4 Ta (Ta–O–Ta 144°).", "The crystal lies 75 meV per atom above another structure of this formula, a measured one (COD 9012587) in space group Pnma. That structure has a formation energy of −3.290 eV per atom and 12.4 Å³ per atom, and is listed with 36 atoms in its primitive cell. On its own mesh of k-points, that structure's gap is 4.1 eV in r²SCAN.", "The relaxed crystal is itself among the listed phases, one built by analogy with a form of MgTa₂O₆.", "No moments survive from a start with parallel spins.", "The band gap is direct, at Γ."]}, "run_times": {"relaxation_and_ground_state": ["The learned potential PET-MAD, first guess at the structure, which DFT may not use (18 atoms): 14 s on 4 vCPUs (AMD EPYC).", "r²SCAN single point, 3 runs (18 atoms): from 8 s (32 k-points) to 13 s (192 k-points) on 4 vCPUs (AMD EPYC), summing to 34 s.", "r²SCAN relaxation (18 atoms, 75 k-points, 6 steps): 15 s on 4 vCPUs (AMD EPYC).", "r²SCAN single point with band energies, 2 runs (18 atoms, 75 k-points): 7 s (bands at 3 k-points) and 16 s (bands at 45 k-points) on 4 vCPUs (AMD EPYC).", "r²SCAN+SOC single point with band energies (18 atoms, 32 k-points, bands at 11 k-points): 11 s on 16 vCPUs (AMD EPYC).", "Together these used 8.7 vCPU-minutes."]}}